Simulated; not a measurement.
{"formula": "Pt2RhAl", "space_group": "Fmmm", "property": "electric field gradients and quadrupole couplings", "method": {"name": "r²SCAN", "program": "dft", "known_error": "These runs use's own PAW data, which differ from the ground state's."}, "notes": ["The gradients are for atoms at rest. Vzz is the tensor's principal value of largest size. A coupling is the size of eQVzz/h, for the isotope's tabulated quadrupole moment Q (Stone, IAEA, INDC(NDS)-0833, 2021). A site's number counts its element's sites in the structure's order.", "Spin–orbit coupling is left out, which can move the gradients at and beside Pt. In our tests it moved some heavy elements' by next to nothing, and Bi's in Bi₂Se₃ by over half."], "caution": "Some of these results are doubtful; see the notes after them.", "values": {"sites": {"Pt1": {"Vzz_1e21_V_per_m2": -9.87, "asymmetry": 0.22, "Vzz_axis": "along c"}, "Pt2": {"Vzz_1e21_V_per_m2": -4.07, "asymmetry": 0.31, "Vzz_axis": "along a"}, "Rh": {"Vzz_1e21_V_per_m2": -3.5, "asymmetry": 0.19}, "Al": {"Vzz_1e21_V_per_m2": -1.86, "asymmetry": 0.1, "isotope": "27Al", "quadrupole_coupling_size_MHz": 6.59, "highest_NQR_line_MHz": 1.97}}}, "structure": {"cell": {"a": 7.433, "b": 7.668, "c": 8.078}, "sites": [["Pt", "8f", 0.25, 0.25, 0.25], ["Pt", "8h", 0, 0.1973, 0], ["Rh", "8g", 0.3076, 0, 0], ["Al", "8i", 0, 0, 0.2484]], "relaxed_in": "r²SCAN", "starting_structure": "a calculated one from the Alexandria database"}, "ground_state": {"method": "r²SCAN", "program": "dft", "energy_above_hull_meV_per_atom": 9, "magnetic_order": "none"}, "notes_on_the_results": {"notes": ["By Löwdin's projections in the DFT code, Pt1's d orbitals hold 8.98 electrons, and dxy + dx²−y² − (dxz + dyz)/2 − dz² is +0.05, with z along the axis of Vzz; Pt2's d orbitals hold 8.92 electrons, and dxy + dx²−y² − (dxz + dyz)/2 − dz² is +0.02, with z along the axis of Vzz. These counts move charge from anions to cations, so they compare only between sites with like neighbours, and to about 0.03 electron. A positive imbalance makes Vzz more positive, but uneven p orbitals, which aren't counted, often outweigh it.", "The gradient at Pt1 and Pt2 is what is left of large parts that cancel.", "At Rh and Al, a coarser mesh of k-points may change the gradient by up to a quarter, or by 0.04 × 10²¹ V/m² where it is small.", "We haven't compared a gradient at Pt1 and Pt2 with measurement, so the known error doesn't cover it."]}, "run_times": {"this_property": ["r²SCAN single point with electric field gradients (8 atoms, 15×15×15 k-mesh): 41 s on 4 vCPUs (AMD EPYC).", "r²SCAN single point with electric field gradients on a coarser k-mesh as a check (8 atoms, 12×12×12 k-mesh): 85 s on 4 vCPUs (Intel Xeon).", "r²SCAN single point (8 atoms, 9×9×9 k-mesh): 25 s on 4 vCPUs (AMD EPYC).", "Together these used 10 vCPU-minutes."]}}